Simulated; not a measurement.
{"formula": "GeS2", "space_group": "Fdd2", "property": "point defect", "of": {"defect": "As on Ge's site", "site": ["Ge", "8a", 0, 0, 0]}, "method": {"name": "DD-RSH-CAM supercell at one k-point, with the atoms held where r²SCAN+rVV10 left them after a search in PBEsol, and corrected for its size", "program": "VASP 6.6.1, with our DFT code for the band gap and the permittivities, and pydefect 0.10.1 for the correction", "known_error": "Seventeen donors' levels were 0.19 eV from measured ones on average, but the six deeper than 0.1 eV were 0.4 off and the worst 1.7."}, "notes": ["Charges from +1 to −1 were calculated, in a supercell of 54 atoms whose images lie 11.8 Å apart. There, at one mean-value k-point, away from Γ, VASP relaxed twelve defect structures with PBEsol, and then, with r²SCAN+rVV10, the best at each charge that the defect held. A relaxation stops, often at its first step in the second functional, once it is predicted to gain under 4 meV more in the first or 8 meV in the second, and that gain is counted. One that runs out of steps may have up to 50 meV left. The size correction (after Kumagai and Oba) uses a static permittivity of 5.3 to 8.5 by axis. Of two sites it is on the one that is lowest at a charge of +1, by 0.00 eV in PBEsol. Its other charges were started only there, and on another site its levels may differ.", "Only the nearest neighbours are listed, so longer bonds may be left out.", "The remaining notes are on the crystal's structure and ground state.", "The gap in r²SCAN+rVV10 is typically 20 to 30% too narrow, by our tests."], "structure": {"cell": {"a": 11.762, "b": 22.524, "c": 6.885}, "sites": [["Ge", "8a", 0, 0, 0], ["Ge", "16b", 0.1243, 0.1124, 0.2664], ["S", "16b", 0.0497, 0.4258, 0.3032], ["S", "16b", 0.0595, 0.3716, 0.8175], ["S", "16b", 0.0908, 0.2712, 0.4115]], "relaxed_in": "r²SCAN+rVV10", "starting_structure": "a calculated one from the Materials Project"}, "values": {"host_band_gap_eV": 4.38, "stable_charges": [1, 0, -1], "transition_levels": [{"charges": "+1/0", "above_valence_band_eV": 2.25, "below_conduction_band_eV": 2.12}, {"charges": "0/-1", "above_valence_band_eV": 2.61, "below_conduction_band_eV": 1.77}]}, "ground_state": {"method": "r²SCAN+rVV10", "program": "our DFT code", "energy_above_hull_meV_per_atom": 6, "magnetic_order": "none"}, "notes_on_the_results": {"notes": ["VASP then ran DD-RSH-CAM on three of the defect's structures and on the perfect cell, with the atoms held. Those are the states that were stable in r²SCAN or might become so, and the hybrid hasn't tested any other charge. The valence-band top is the perfect cell's highest level, moved by r²SCAN's step from its k-point to the true top, and the gap of 4.4 eV is DD-RSH-CAM's by our DFT code. DD-RSH-CAM's share of exact exchange falls from 100% at short range to 21% at long range, which is the inverse of the crystal's electronic permittivity, and is half way between at 0.4 Å.", "As the Fermi level rises through the gap, the defect's charge goes from +1 to 0, then −1. (+1/0) lies 2.25 eV above the valence-band top and 2.12 eV below the conduction-band bottom. (0/−1) lies 2.61 eV above the valence-band top and 1.77 eV below the conduction-band bottom.", "Counting from the valence-band top, the study from r²SCAN+rVV10's energies, in HSE06's gap of 3.5 eV, has (+1/0) at 1.59 eV; (0/−1) at 1.99 eV. That puts (+1/0) 1.93 eV and (0/−1) 1.54 eV below HSE06's conduction-band bottom.", "At a charge of +1, it has 4 S at 2.20 Å, where Ge had 4 S at 2.23 Å. At a charge of 0, with one unpaired electron and 72% of the atoms' spin on two S, it has 4 S at 2.27 to 2.42 Å, where Ge had 4 S at 2.23 Å. At a charge of −1, it has 4 S at 2.34 to 2.56 Å, where Ge had 4 S at 2.23 Å, and 2 S atoms have moved 0.8 Å off their sites.", "The remaining notes are on the crystal's structure and ground state.", "The crystal's relaxation began in space group Pc with 36 atoms in the primitive cell, and ended within 0.03 Å of the higher symmetry of space group Fdd2.", "The crystal lies 6 meV per atom above another structure of this formula, a measured one (COD 1528803) in space group I-42d."]}, "run_times": {"this_property": ["Our DFT code, r²SCAN DFPT permittivity and Born charges with their ground state (18 atoms, 32 k-points, further k-points of its own for the field's response): 21 s on 16 vCPUs (AMD EPYC).", "Our DFT code, RPA@r²SCAN dielectric matrix at one q-point with its ground state (18 atoms, 3 k-points, 1,902 empty bands, 150 eV screening cutoff): 2.6 min on 16 vCPUs (AMD EPYC).", "Our DFT code, DD-RSH-CAM single point (18 atoms, 20 k-points): 12 min on 16 vCPUs (AMD EPYC).", "Our DFT code, DD-RSH-CAM's screened stand-in single point with band energies (18 atoms, 20 k-points, bands at 6 k-points): 39 min on 16 vCPUs (AMD EPYC).", "Our DFT code, r²SCAN single point, 2 runs (18 atoms): 14 s (20 k-points) and 30 s (96 k-points) on 4 vCPUs (AMD EPYC).", "Our DFT code, r²SCAN single point with band energies, 2 runs (18 atoms, 20 k-points): 13 s (bands at 37 k-points) and 17 s (bands at 55 k-points) on 16 vCPUs (AMD EPYC).", "Our DFT code, r²SCAN single point with band energies (18 atoms, 20 k-points, bands at 20 k-points): 24 s on 4 vCPUs (AMD EPYC).", "Our DFT code, HSE06 single point with band energies (18 atoms, 20 k-points, bands at 6 k-points): 32 min on 16 vCPUs (AMD EPYC).", "Our DFT code, r²SCAN single point with band energies (18 atoms, 63 k-points, bands at 4 k-points): 20 s on 4 vCPUs (AMD EPYC).", "Our DFT code, r²SCAN DFPT Γ-point phonons, permittivity and Born charges with their ground state (18 atoms, 32 k-points, further k-points of its own for the field's response): 71 s on 16 vCPUs (AMD EPYC).", "pydefect, finite-size charge corrections, 13 runs: 2 to 3 s each on 4 vCPUs, summing to 28 s.", "Its runs, timed or not, include those on the perfect crystal, and the semilocal search for the defect's structures."]}}